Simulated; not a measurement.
{"formula": "Ti2MnIr2AgAl2", "space_group": "P-4m2", "property": "plasma frequency and Fermi velocity", "method": {"name": "r²SCAN", "program": "The DFT code and BoltzTraP2 26.3.1", "known_error": "In our tests on 28 metals, its plasma frequencies missed the measured ones by 13% in the median and were mostly too high, most of all in the magnets Fe and FeSn, at 1.7 and 2.6 times the measured."}, "notes": ["BoltzTraP2 interpolated the bands from 168 irreducible k-points. The sums over the Fermi surface are at 300 K, without spin–orbit coupling. The plasma frequency is Drude's, unscreened. All electrons are taken to have one mean free path λ, which isn't calculated. Correlations that make electrons heavier are left out."], "structure": {"cell": {"a": 4.276, "c": 6.211}, "sites": [["Ti", "2g", 0, 0.5, 0.2326], ["Mn", "1a", 0, 0, 0], ["Ir", "1b", 0.5, 0.5, 0], ["Ir", "1d", 0, 0, 0.5], ["Ag", "1c", 0.5, 0.5, 0.5], ["Al", "2g", 0, 0.5, 0.7595]], "relaxed_in": "r²SCAN", "starting_structure": "a calculated one from the Open Quantum Materials Database"}, "values": {"plasma_frequency_eV": 3.06, "rms_fermi_velocity_1e5_m_per_s": 4.24, "resistivity_times_mean_free_path_1e-16_ohm_m2": 23.6, "lowest_plasma_frequency_eV": 3.05, "highest_plasma_frequency_eV": 3.07, "resistivity_times_mean_free_path_along_best_axis_1e-16_ohm_m2": 22.2, "resistivity_times_mean_free_path_along_worst_axis_1e-16_ohm_m2": 24.4}, "ground_state": {"method": "r²SCAN", "program": "dft", "energy_above_hull_meV_per_atom": 63, "magnetic_order": "none"}, "notes_on_the_results": {"notes": ["The plasma frequency is 3.05 eV in the ab plane and 3.07 along c, with a root mean square of 3.06. On their own k-mesh, these sums have 0.28 states per eV and atom at the Fermi level.", "The resistivity times λ is 24.4 × 10⁻¹⁶ Ω m² in the ab plane and 22.2 along c, with a harmonic mean of 23.6."]}, "run_times": {"this_property": ["r²SCAN single point with band energies, 2 runs (8 atoms, 392 k-points): 20 s (bands at 75 k-points) and 23 s (bands at 168 k-points) on 4 vCPUs (AMD EPYC).", "r²SCAN single point with band energies (8 atoms, 392 k-points, bands at 320 k-points): 13 s on 16 vCPUs (AMD EPYC).", "BoltzTraP2, band interpolation and Boltzmann transport, 2 runs (8 atoms, 3 bands): 4 s (75 irreducible k-points) and 5 s (168 irreducible k-points) on 4 vCPUs (AMD EPYC).", "Together these used 6.9 vCPU-minutes."]}}